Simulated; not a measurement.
{"formula": "AuGa2", "space_group": "Fm-3m", "property": "relaxed structure and ground state", "method": {"name": "PBEsol", "program": "dft", "in_general": "The crystal is relaxed with density functional theory in a plane-wave PAW code, using PBEsol, a GGA functional, with spin. DFT starts from a learned potential's guess (PET-MAD or PET-OMat) where that lies near the starting structure, and from the starting structure too where the guess goes far. A few collinear magnetic orders are tried wherever a moment survives, and the relaxation keeps the starting symmetry unless such an order lowers it. All this is at 0 K, for perfectly ordered crystals, without zero-point energy, spin–orbit coupling, a Hubbard U or long-range dispersion forces."}, "values": {"volume_Å3_per_atom": 18.77, "density_g_per_cm3": 9.92, "formation_energy_eV_per_atom": -0.248, "band_gap_eV": 0.0, "magnetic_order": "none"}, "structure": {"cell": {"a": 6.084}, "sites": [["Au", "4a", 0, 0, 0], ["Ga", "8c", 0.25, 0.25, 0.25]], "relaxed_in": "PBEsol", "starting_structure": "a measured one from the Crystallography Open Database", "before_relaxation": {"space_group": "Fm-3m", "cell": {"a": 6.063}, "sites": [["Au", "4a", 0, 0, 0], ["Ga", "8c", 0.25, 0.25, 0.25]]}}, "measured": ["Measured at an unlisted temperature: a = 6.063 Å (Wyckoff, Crystal Structures, volume 1, 1963; COD 9009000). The relaxed volume is 1.0% larger."], "notes_on_the_results": {"notes": ["Relaxed AuGa₂: space group Fm-3m, 3 atoms in the primitive cell, 18.77 Å³ per atom, 9.92 g/cm³", "Neighbours: Au has 8 Ga at 2.63 Å [cube]. Ga has 4 Au at 2.63 Å and 6 Ga at 3.04 Å.", "Formation energy: −0.248 eV per atom, from fcc Au (space group Fm-3m) and α-Ga (space group Cmce).", "Magnetism: no moments. No lower state came from starting with parallel spins.", "Band gap (PBEsol): none, so it is a metal. The density of states at the Fermi level, averaged over about 0.1 eV, is 0.30 per eV per atom."]}, "run_times": {"this_calculation": ["PBEsol single point, 4 runs (3 atoms): from 2 s (8×8×8 k-mesh, light settings) to 5 s (8×8×8 k-mesh, spin-polarised, light settings) on 4 vCPUs (AMD EPYC), summing to 15 s.", "PBEsol relaxation, 2 runs (3 atoms): 5 s (9×9×9 k-mesh, 4 steps) and 6 s (16×16×16 k-mesh, 5 steps) on 4 vCPUs (AMD EPYC).", "PBEsol single point with band energies (3 atoms, 9×9×9 k-mesh, bands at 132 k-points): 5 s on 4 vCPUs (AMD EPYC).", "Together these used 2.1 vCPU-minutes."]}}